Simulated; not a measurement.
{"formula": "C5H12F5N2P", "space_group": "Cc", "property": "Bader charges", "method": {"name": "r²SCAN+rVV10, with Bader's analysis of the density", "program": "our DFT code", "known_error": "In our tests on over 100 crystals, our DFT code's and VASP's mean charges of an element differed by 0.01 e in the median, and by about 0.3 e at most, in perchlorates, where our DFT code's match a calculation with all the electrons."}, "notes": ["Sites are numbered by element in the order of the structure's list, and are given only where an element's atoms differ by 0.05 e or more.", "A Bader charge is not an oxidation state: in a salt it's usually smaller, and in an alloy it also counts how the atoms share the space.", "Our own script averages the atoms' charges, and gives any maximum of the density on a bond between two like atoms of a non-metal or metalloid to those atoms.", "The remaining notes are on the crystal's structure and ground state.", "In a crystal of molecules, the gap in r²SCAN+rVV10 was typically 35 to 45% narrower than by G₀W₀ in our tests."], "values": {"mean_charges_e": {"C": 0.42, "H": 0.07, "P": 3.77, "N": -1.26, "F": -0.83}, "charges_of_unlike_sites_e": {"C1": 0.82, "C2": 0.31, "C3": 0.31, "C4": 0.32, "C5": 0.33, "H1": 0.07, "H2": 0.08, "H3": 0.06, "H4": 0.06, "H5": 0.05, "H6": 0.07, "H7": 0.06, "H8": 0.05, "H9": 0.11, "H10": 0.09, "H11": 0.04, "H12": 0.07}, "mean_basin_volumes_Å3": {"C": 8.4, "H": 5.8, "P": 2.6, "N": 10.6, "F": 14.1}}, "structure": {"cell": {"a": 5.974, "b": 13.59, "c": 10.386, "beta": 98.15}, "sites": [["C", "4a", 0, 0.0371, 0], ["C", "4a", 0.0727, 0.2048, 0.9267], ["C", "4a", 0.145, 0.3852, 0.4023], ["C", "4a", 0.2167, 0.448, 0.8425], ["C", "4a", 0.2424, 0.1547, 0.1416], ["H", "4a", -0.0219, 0.4162, 0.4077], ["H", "4a", 0.0031, 0.1771, 0.8316], ["H", "4a", 0.0694, 0.419, 0.881], ["H", "4a", 0.1407, 0.3514, 0.3066], ["H", "4a", 0.1742, 0.2235, 0.174], ["H", "4a", 0.1638, 0.4749, 0.7439], ["H", "4a", 0.1854, 0.3304, 0.4781], ["H", "4a", 0.2425, 0.2328, 0.922], ["H", "4a", 0.2441, 0.1002, 0.2171], ["H", "4a", 0.3433, 0.3915, 0.8406], ["H", "4a", 0.4136, 0.1691, 0.1211], ["H", "4a", 0.4707, 0.235, 0.4562], ["P", "4a", 0.1405, 0.0801, 0.5786], ["N", "4a", 0.0971, 0.1253, 0.0228], ["N", "4a", 0.3044, 0.4674, 0.4206], ["F", "4a", 0.1194, 0.0384, 0.7233], ["F", "4a", 0.1657, 0.1241, 0.4351], ["F", "4a", 0.2584, 0.1795, 0.6433], ["F", "4a", 0.3882, 0.0302, 0.5842], ["F", "4a", 0.3951, 0.3685, 0.0744]], "relaxed_in": "r²SCAN+rVV10", "starting_structure": "a measured one from the Crystallography Open Database"}, "ground_state": {"method": "r²SCAN+rVV10", "program": "our DFT code", "energy_above_hull_meV_per_atom": 154, "magnetic_order": "none"}, "notes_on_the_results": {"notes": ["The remaining notes are on the crystal's structure and ground state.", "Its volume ends 8% smaller than in the measured structure from which it began. The calculation leaves out thermal and zero-point expansion."]}, "run_times": {"this_property": ["Our DFT code, r²SCAN+rVV10 single point with Bader charges (50 atoms, 108 k-points): 72 s on 16 vCPUs (Intel Xeon)."]}}